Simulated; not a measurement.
{"formula": "PtC10N2H8Cl2F2", "space_group": "P-1", "property": "relaxed structure and formation energy", "method": {"name": "r²SCAN+rVV10", "program": "dft", "known_error": "On molecular and organic crystals with hydrogen in our tests, none with a Hubbard U, it put 14 formation energies 0.1 eV per atom below their measured enthalpies, and made volumes 5% too small, on average. Its competing phases and elements may have used any of our builds. Put on one zero, their energies agreed within 0.13 meV per atom in nine of ten, but about one magnetic run in fifty ended in another state."}, "notes": ["A learned potential took the relaxation's first steps, and DFT finished it. No distortion of lower symmetry was looked for, except any that an order of spins or orbitals brings, so the crystal may be unstable against one.", "The values with spin–orbit coupling rest on a further run, with no atom moved. All the others leave it out.", "The hull is built from a list of measured and predicted phases of these elements, in the same method. Most of those were relaxed by a learned potential and then loosely by DFT, which in a few left the potential's cell as it was.", "In our tests the cohesive energies of 22 transition metals missed by 0.4 eV per atom on average, and a compound carries its elements' errors in proportion.", "The formation energy leaves out zero-point energy, which matters with so much hydrogen.", "The cohesive energy is relative to free atoms, and not to free molecules.", "An organic compound can lie far above the hull and still keep, since its bonds change only over high barriers.", "A label such as H1 counts that element's sites, in the structure's order.", "The formation energy is relative to N₂ molecules, H₂ molecules, fcc Pt, graphite, Cl₂ molecules and F₂ molecules.", "Our list of phases has no other structure of this formula, so none was compared.", "In a crystal of molecules, the gap in r²SCAN+rVV10 was typically 35 to 45% narrower than by G₀W₀ in our tests.", "With spin–orbit coupling a gap in r²SCAN+rVV10 is usually too narrow, so it needn't be nearer the real one than the gap without."], "structure": {"cell": {"a": 6.728, "b": 7.017, "c": 7.482, "alpha": 64.28, "beta": 63.52, "gamma": 80.8}, "sites": [["N", "2i", 0.1532, 0.2441, 0.7114], ["H", "2i", 0.0043, 0.4656, 0.8398], ["H", "2i", 0.1833, 0.7739, 0.4868], ["H", "2i", 0.3134, 0.0448, 0.5545], ["H", "2i", 0.4565, 0.7116, 0.1545], ["Pt", "1a", 0, 0, 0], ["C", "2i", 0.1183, 0.4446, 0.6931], ["C", "2i", 0.2219, 0.6152, 0.4957], ["C", "2i", 0.2933, 0.2076, 0.5349], ["C", "2i", 0.3698, 0.5823, 0.3113], ["C", "2i", 0.4047, 0.3742, 0.3371], ["Cl", "2i", 0.1342, 0.1307, 0.1613], ["F", "2i", 0.4482, 0.672, 0.8299]], "relaxed_in": "r²SCAN+rVV10", "before_relaxation": {"source": "a measured one from the Crystallography Open Database", "space_group": "P-1", "cell": {"a": 6.956, "b": 7.019, "c": 7.63, "alpha": 64.15, "beta": 63.13, "gamma": 81.17}, "sites": [["N", "2i", 0.1532, 0.2441, 0.7113], ["H", "2i", 0.0246, 0.4748, 0.8093], ["H", "2i", 0.1956, 0.7571, 0.4781], ["H", "2i", 0.312, 0.0644, 0.5517], ["H", "2i", 0.4437, 0.6941, 0.1751], ["Pt", "1a", 0, 0, 0], ["C", "2i", 0.1209, 0.4474, 0.6875], ["C", "2i", 0.2242, 0.6161, 0.4908], ["C", "2i", 0.2909, 0.2063, 0.5381], ["C", "2i", 0.3696, 0.5806, 0.3116], ["C", "2i", 0.4009, 0.3709, 0.3422], ["Cl", "2i", 0.1295, 0.1343, 0.155], ["F", "2i", 0.4553, 0.678, 0.8211]]}}, "values": {"formation_energy_eV_per_atom": -0.281, "energy_above_hull_meV_per_atom": 280, "cohesive_energy_eV_per_atom": 4.92, "band_gap_eV": 2.6, "gap_is_direct": false, "least_direct_gap_eV": 2.62, "density_g_per_cm3": 2.68, "volume_Å3_per_atom": 11.38, "magnetic_order": "none", "formation_energy_with_spin_orbit_eV_per_atom": -0.278, "band_gap_with_spin_orbit_eV": 2.42, "least_direct_gap_with_spin_orbit_eV": 2.44, "dimensions_of_bonding": 0, "is_polar": false, "nearest_neighbours_Å": {"H–C": 1.08, "C–F": 1.34, "N–C": 1.34, "N–Pt": 2.01, "Pt–Cl": 2.3}, "neighbours": {"N": "2 C at 1.34 Å (120° apart) and 1 Pt at 2.01 Å", "H1, H2, H3 and H4": "1 C at 1.08 Å", "Pt": "2 N at 2.01 Å (180° apart) and 2 Cl at 2.30 Å [PtN₂Cl₂ square]", "C1 and C3": "1 H at 1.08 Å, 1 N at 1.34 Å and 1 C at 1.38 Å (N–C–C 120 to 122°)", "C2 and C4": "1 H at 1.08 Å and 2 C at 1.38 to 1.39 Å (C–C–C 117 to 120°)", "C5": "1 F at 1.34 Å and 2 C at 1.38 Å", "Cl": "1 Pt at 2.30 Å", "F": "1 C at 1.34 Å"}, "lowest_mixture_of_other_formulas": [{"formula": "C", "share_of_atoms": 0.4}, {"formula": "NH4HF2", "space_group": "Pmna", "share_of_atoms": 0.32, "formation_energy_eV_per_atom": -1.183, "structure_is_from": "the Materials Project"}, {"formula": "(NH4)2PtCl6", "space_group": "P2_1/c", "share_of_atoms": 0.212, "formation_energy_eV_per_atom": -0.754, "structure_is_by_analogy": true}, {"formula": "NH4Cl", "space_group": "P-43m", "share_of_atoms": 0.03, "formation_energy_eV_per_atom": -0.706, "structure_is_from": "the Materials Project"}, {"formula": "Pt", "share_of_atoms": 0.028}, {"formula": "N2", "space_group": "P4_2/mnm", "share_of_atoms": 0.01, "formation_energy_eV_per_atom": -0.047, "structure_is_from": "the Materials Project"}], "energy_above_that_mixture_meV_per_atom": 280}, "measured": ["Measured at 150 K: a = 6.956 Å, b = 7.019 Å, c = 7.630 Å, α = 64.15°, β = 63.13° and γ = 81.17° (Journal of the American Chemical Society, 2005; COD 4100140). The relaxed volume is 4.7% smaller. In the measured cell, the relaxed fractional coordinates put every atom but H within 0.07 Å of its measured place, and every H within 0.20 Å. A measured place of H is often rough, above all where it was found with X-rays, which hardly see H and put it too near the atom that it is bonded to.", "Measured: volume 11.95 Å³/atom (150 K, diffraction)."], "notes_on_the_results": {"notes": ["The strongest bonds, judged by their lengths, form separate PtC₁₀N₂H₈Cl₂F₂ groups, and the shortest contact between those is H–H at 2.34 Å. Between atoms other than H it is F–F at 2.92 Å.", "No moments survive from a start with parallel spins.", "The band gap is indirect, from the zone-boundary point k = (0.5, 0.5, 0.5) to a point near k = (0.55, −0.39, 0.15). The least direct gap lies at a point near k = (0.55, −0.4, 0.15). Here k is in the reciprocal axes of the conventional cell."]}, "run_times": {"relaxation_and_ground_state": ["The learned potential PET-MAD, first guess at the structure, which DFT may not use (25 atoms): 15 s on 4 vCPUs (Intel Xeon).", "r²SCAN+rVV10 single point (25 atoms, 36 k-points, spin-polarised): 8 s on 16 vCPUs (AMD EPYC).", "r²SCAN+rVV10 single point (25 atoms, 3×3×3 k-mesh): 8 s on 4 vCPUs (AMD EPYC).", "r²SCAN+rVV10 relaxation, 3 runs (25 atoms): from 16 s (150 k-points, 2 steps) to 20 s (36 k-points, 2 steps) on 16 vCPUs, summing to 53 s.", "r²SCAN+rVV10 single point with band energies, 3 runs (25 atoms, 36 k-points): from 6 s (bands at 38 k-points) to 8 s (bands at 124 k-points) on 16 vCPUs (AMD EPYC), summing to 21 s.", "r²SCAN+rVV10+SOC single point with band energies, 2 runs (25 atoms, 3×3×3 k-mesh): 10 s (with a search for the band edges over many further k-points) and 11 s (bands at 16 k-points) on 16 vCPUs (AMD EPYC).", "Together these used 29 vCPU-minutes."]}}